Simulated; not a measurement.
{"formula": "LaPtSn", "space_group": "P-62m", "property": "surface energy and work function", "of": {"face": "(0 0 0 1)", "terminations": ["Pt2Sn3, with La3Pt at 2.10 Å beneath it as cut", "La3Pt, with Pt2Sn3 at 2.10 Å beneath it as cut"]}, "method": {"name": "r²SCAN on a slab", "program": "dft", "known_error": "In our r²SCAN tests, work functions were 0.2 eV too low on average and up to 0.7 (37 faces of 16 crystals), and five elements' mean surface energies within 21% of measurement; compounds' are untested."}, "notes": ["The surface stress is rough: in our test on one face of a metal, it went from 0.8 to 1.9 N/m with the mesh and the thickness.", "The cut breaks 17.6 La–Sn (3.34 to 3.48 Å), 11.7 La–Pt (3.13 Å) and 5.9 Pt–Sn (2.84 Å) bonds per nm², for the two new faces together.", "The slab's two sides differ, so its energy and stress are their means, and any pair of numbers is in the order of the terminations.", "The slab is bare and stoichiometric. A learned potential (PET-OMat) chose its cut and starting positions, from which r²SCAN relaxed it, with its middle held. A reconstruction may have been missed, and no other thickness was tried.", "The values leave out spin–orbit coupling."], "values": {"mean_surface_energy_J_per_m2": 1.37, "work_function_eV": [4.69, 2.89], "mean_tensile_surface_stress_averaged_over_directions_N_per_m": 1.5, "outer_atoms_move_out_from_slab_middle_A": [{"Pt": -0.24, "Sn": 0.14}, {"La": -0.06, "Pt": -0.21}]}, "structure": {"cell": {"a": 7.691, "c": 4.203}, "sites": [["La", "3f", 0.4144, 0, 0], ["Pt", "1a", 0, 0, 0], ["Pt", "2d", "1/3", "2/3", 0.5], ["Sn", "3g", 0.7522, 0, 0.5]], "relaxed_in": "r²SCAN", "starting_structure": "a calculated one from the Materials Project", "slab": {"atoms": 27, "thickness_A": 12.6, "surface_cell": {"a": 7.69, "b": 7.69, "gamma": 120.0}}}, "ground_state": {"method": "r²SCAN", "program": "dft", "energy_above_hull_meV_per_atom": 0, "magnetic_order": "none"}, "run_times": {"this_property": ["The learned potential PET-OMat, first guess at the structure, which DFT may not use (9 atoms): 10 s on 4 vCPUs (Intel Xeon).", "The learned potential PET-OMat, screening and relaxations of candidate slabs, 3 runs (at most 112 atoms): from 32 s (1 face) to 3.4 min (10 faces) on 16 vCPUs (AMD EPYC), summing to 4.6 min.", "r²SCAN relaxation in a fixed cell, 3 runs (cell with vacuum): from 41 s (27 atoms, 25 k-points, 5 steps) to 1.9 min (36 atoms, 25 k-points, 6 steps) on 16 vCPUs (AMD EPYC), summing to 3.5 min.", "r²SCAN single point, 3 runs (cell with vacuum): from 37 s (27 atoms, 64 k-points) to 82 s (36 atoms, 49 k-points) on 16 vCPUs (AMD EPYC), summing to 2.9 min.", "r²SCAN single point, 3 runs (9 atoms): from 58 s (1,024 k-points) to 3.0 min (1,040 k-points) on 4 vCPUs (AMD EPYC), summing to 6.7 min.", "Together these used 3.4 vCPU-hours.", "These runs were for 3 cuts of its faces together."]}}